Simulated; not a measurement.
{"formula": "LaAu4Sn6", "space_group": "I-42m", "property": "Mössbauer parameters", "of": {"nucleus": "197Au"}, "method": {"name": "r²SCAN", "program": "dft", "known_error": "Those of linear gold(I) were 11 to 38% too small, and those of square-planar gold(III) up to 1.9 mm/s off, most of all where the measured one is near zero."}, "notes": ["Spin–orbit coupling is left out, which can move the gradients at and beside Au and Sn. In our tests it moved some heavy elements' by next to nothing, and Bi's in Bi₂Se₃ by over half.", "The line was fitted to shifts from −1.47 to +2.45 mm/s, so one outside that range may be further off.", "The remaining notes are on the crystal's structure and ground state.", "r²SCAN puts grey tin, the reference for Sn, about 0.1 eV per atom too far below white tin, the metal (against the real difference in Mehl et al., arXiv:2010.07168). So a metal's formation energy can be about 0.1 eV too high for each Sn atom, as our fit to measured intermetallics also finds, with a wide scatter. That changes its energy above the hull only where elemental Sn is a competing phase."], "structure": {"cell": {"a": 7.586, "c": 9.855}, "sites": [["La", "2a", 0, 0, 0], ["Au", "8i", 0.2248, 0.2248, 0.3971], ["Sn", "4c", 0, 0.5, 0], ["Sn", "8i", 0.1417, 0.1417, 0.6668]], "relaxed_in": "r²SCAN", "starting_structure": "a calculated one from the Alexandria database"}, "values": {"sites": {"Au": {"isomer_shift_mm_per_s": null, "quadrupole_splitting_mm_per_s": -0.61, "Vzz_1e21_V_per_m2": -5.61, "asymmetry": 0.32, "Vzz_axis": "at 22° to its shortest bond (to Sn)"}}}, "ground_state": {"method": "r²SCAN", "program": "dft", "energy_above_hull_meV_per_atom": 85, "magnetic_order": "none"}, "notes_on_the_results": {"notes": ["The parameters are for atoms at rest. Velocities are for the γ ray of 77.3 keV. The splitting has the sign of eQVzz, for the ground level's tabulated quadrupole moment Q of +547 mb (Stone, IAEA, INDC(NDS)-0833, 2021).", "At Au the isomer shift comes out as +3.93 mm/s.", "By Löwdin's projections in the DFT code, Au's d orbitals hold 9.58 electrons, and dxy + dx²−y² − (dxz + dyz)/2 − dz² is +0.02, with z along the axis of Vzz. These counts move charge from anions to cations, so they compare only between sites with like neighbours, and to about 0.03 electron. A positive imbalance makes Vzz more positive, but uneven p orbitals, which aren't counted, often outweigh it.", "The isomer shift is against a source in Pt, from the density at the nucleus by a straight line that is fitted to the measured shifts of 12 sites. It misses those by nearly a fifth of their range, so the shift isn't given as a value."]}, "run_times": {"this_property": ["r²SCAN single point with electric field gradients (11 atoms, 9×9×9 k-mesh): 2.3 min on 4 vCPUs (Intel Xeon).", "r²SCAN single point with electric field gradients on a coarser k-mesh as a check (11 atoms, 7×7×7 k-mesh): 63 s on 4 vCPUs (Intel Xeon).", "r²SCAN single point (11 atoms, 7×7×7 k-mesh): 82 s on 4 vCPUs (Intel Xeon).", "Together these used 19 vCPU-minutes."]}}